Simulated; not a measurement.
{"formula": "CsK4I5", "space_group": "Immm", "property": "lattice thermal conductivity", "of": {"temperature_K": 300}, "method": {"name": "the phonons' Boltzmann equation with three-phonon, four-phonon and isotope scattering, and wave-like tunnelling between branches, on forces from r²SCAN+rVV10", "program": "The DFT code, phono3py 4.13 and FourPhonon 1.3, with our own scripts for the force constants", "known_error": "In our tests near 300 K, some in PBEsol, crystals that were too anharmonic for this method or had imaginary modes came out at 0.3 to 4 times the measured value."}, "notes": ["Cs and K are ordered here on sites with like surroundings, over which a real sample may mix them at random. The conductivity is the ordered model's. Scattering by disorder is left out, so the disordered alloy's may be several times lower, above all where it mixes unlike masses.", "An element's sites are numbered in the order in which the structure lists them.", "Wavevectors q are in the reciprocal axes of the conventional cell.", "The values leave out spin–orbit coupling.", "The remaining notes are on the crystal's structure and ground state.", "The gap of a halide in r²SCAN+rVV10 is typically 25 to 35% too narrow, by our tests.", "With spin–orbit coupling a gap in r²SCAN+rVV10 is usually too narrow, so it needn't be nearer the real one than the gap without."], "caution": "Some of these results are doubtful; see the notes after them.", "structure": {"cell": {"a": 5.022, "b": 7.202, "c": 25.351}, "sites": [["Cs", "2a", 0, 0, 0], ["K", "4i", 0, 0, 0.2054], ["K", "4i", 0, 0, 0.3986], ["I", "2d", 0.5, 0, 0.5], ["I", "4j", 0.5, 0, 0.1106], ["I", "4j", 0.5, 0, 0.302]], "relaxed_in": "r²SCAN+rVV10", "starting_structure": "a calculated one from the Alexandria database"}, "values": {"conductivity_W_per_m_K": null}, "ground_state": {"method": "r²SCAN+rVV10", "program": "dft", "energy_above_hull_meV_per_atom": 21, "magnetic_order": "none"}, "notes_on_the_results": {"notes": ["The conductivity isn't settled, since in displacements as large as thermal motion's at 300 K the cubic forces are 33.4% of the harmonic ones, and we trust force constants of the lattice at rest only up to 30%. The fitted force constants give no imaginary phonon.", "Its phonons' widths are on average 8.0% of their frequencies, where we trust this perturbation theory only up to 8%. Without four-phonon scattering, whose calculated rates are unsure once they are so high, the mean width would be 3.6%. The solution itself came to 1.01 W/(m K), as a mean over directions. That and the figures below may be far off, and count as no values. In our tests, crystals that were too anharmonic mostly came out at 0.4 to 0.9 times their measured conductivities, but CuI at 4 times. The force constants were fitted to the forces in 128 randomly displaced supercells, with Born charges found by perturbation theory with r²SCAN.", "By direction, the solution came to 0.95 W/(m K) along a, 1.29 along b and 0.78 along c.", "The heat capacity is 0.89 MJ/(m³ K). In displacements as large as classical thermal motion's, the cubic forces are 33% of the harmonic ones. The strongest bonds set that figure, which says little of a loosely held atom. Over all the modes, most of which carry little heat, the phonons' widths are on average 8.0% of their frequencies, and would be 3.6% without four-phonon scattering. Four-phonon collisions make 22% of the scattering of those that carry the heat.", "Half of the heat is carried by phonons below 26 cm⁻¹, and nine tenths below 51, in a spectrum that reaches 140. Half is carried by free paths of over 11 nm, in modes that hold 3.5% of the heat capacity. Half is carried by phonons that are faster than 1.4 km/s, and half by those that live longer than 8.0 ps. These medians follow whichever modes still carry the heat, so more scattering can raise them.", "By frequency, in steps of 10 cm⁻¹ from zero, the shares of the heat are 12, 21, 27, 19, 11, 5 and 3%, with 3% above 70. By branch, counted from the lowest at each wavevector, the first 6 carry 26, 17, 13, 8, 6 and 5%, and the other 24 together 25%.", "These are the 8 modes with the largest shares of the heat on this mesh of 990 wavevectors, each with its number of equivalent wavevectors, its frequency, speed and lifetime, and their joint share: branch 1 at q = (1/15, 1/11, 1/3), ×8, 7 cm⁻¹, 0.96 km/s, 150 ps, 1.7%; branch 2 at q = (0, 1/11, 0), ×2, 4 cm⁻¹, 0.96 km/s, 420 ps, 1.5%; branch 1 at q = (0, 1/11, 0), ×2, 4 cm⁻¹, 0.94 km/s, 410 ps, 1.4%; branch 1 at q = (0, 0, 1/3), ×2, 4 cm⁻¹, 0.93 km/s, 390 ps, 1.4%; branch 2 at q = (1/15, 0, 1/3), ×4, 6 cm⁻¹, 0.93 km/s, 200 ps, 1.2%; branch 1 at q = (1/15, 0, 1/3), ×4, 6 cm⁻¹, 0.90 km/s, 210 ps, 1.2%; branch 1 at q = (1/15, 0, 0), ×2, 4 cm⁻¹, 0.94 km/s, 320 ps, 1.1%; branch 3 at q = (1/15, 1/11, 0), ×4, 14 cm⁻¹, 2.5 km/s, 24 ps, 1.0%. The modes nearest Γ also stand for the longer waves that the mesh misses, so their shares, and those of the lowest frequencies, depend on the mesh. The four-phonon rates are sampled at random, so the lifetime and share of a mode that is scattered mostly that way can be far off.", "It would be 30% higher without four-phonon scattering, the same with one isotope of each element, and the same by relaxation times, which treat every collision as resisting the flow. Tunnelling between modes gives 14% of it, or 0.14 W/(m K), which is left out of the shares of the heat above. Our own correction for the longest sound waves, which phono3py's mesh samples poorly, gives 5% of the conductivity. In grains of 100 nm, whose walls scatter every phonon, it is 0.85 W/(m K), or 84% as much. That includes 0.14 W/(m K) of tunnelling, which was calculated again with the walls' scattering added to the modes' widths. Of the heat in those grains, tunnelling aside, half is carried below 29 cm⁻¹ and nine tenths below 54, and the lowest three branches carry 49%. With tunnelling, the conductivity within such a grain is 0.81 W/(m K) along a, 1.08 along b and 0.65 along c. Tunnelling isn't calculated again for the mean values without four-phonon scattering and with one isotope of each element, but is held at 0.14 W/(m K).", "By the fitted force constants, the lowest optical mode at Γ is 24 cm⁻¹, moving the atoms mostly along b, with 62% of its kinetic energy on I (35% on I3 and 27% on I1), 28% on Cs and 10% on K (10% on K1); and the lowest mode of the waves that double the cell, at the zone-boundary point q = (0, 0, 1), is 12 cm⁻¹, moving the atoms mostly along b, with 61% of its kinetic energy on I (28% on I2 and 28% on I1), 29% on Cs and 10% on K. Under 40 cm⁻¹ the fit can be off by tens of cm⁻¹, and can hide a weak instability. A mode can be low because its atoms are heavy, so these shares needn't show which atom is held most loosely.", "At 300 K its phonons are strongly damped. Heat then also shifts their frequencies, which is left out, and can change the value by a third or more.", "A separate calculation of its harmonic spectrum, by frozen waves, found no imaginary mode at its own wavevectors."]}, "run_times": {"this_property": ["Drawing of randomly displaced supercells: 1 s on 4 vCPUs (AMD EPYC).", "r²SCAN+rVV10 single point, 62 runs: from 6 s (40 atoms, 4 k-points) to 19 s (50 atoms, 6 k-points) on 16 vCPUs (AMD EPYC), summing to 8.2 min.", "r²SCAN+rVV10 single point, 70 runs: from 8 s (30 atoms, 2 k-points) to 21 s (40 atoms, 2 k-points) on 4 vCPUs (AMD EPYC), summing to 15 min.", "r²SCAN DFPT permittivity and Born charges with their ground state (10 atoms, 25 k-points, further k-points of its own for the field's response): 14 s on 16 vCPUs (AMD EPYC).", "phono3py and FourPhonon, phonon Boltzmann transport with three-phonon scattering and randomly sampled four-phonon processes, after a fit of force constants to given forces (10 atoms, 990 three-phonon q-points): 4.0 min on 16 vCPUs (Intel Xeon).", "Together these used 4.3 vCPU-hours."]}}